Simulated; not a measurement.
{"formula": "InP2S6", "space_group": "R3", "property": "lattice thermal conductivity", "of": {"temperature_K": 600}, "method": {"name": "the phonons' Boltzmann equation with three-phonon, four-phonon and isotope scattering but none by electrons or spins, and wave-like tunnelling between branches, on forces from r²SCAN+rVV10", "program": "The DFT code, phono3py 4.13 and FourPhonon 1.3, with our own scripts for the force constants", "known_error": "In our test on six metals, against the lattice's part in published calculations that have the electrons' scattering, three came within 15% and three were about 2 to 4 times too high, and four carbides and nitrides that we checked for their high values were 4 to 9 times too high."}, "notes": ["The crystal is taken as perfectly ordered, and any mixing of its elements on one kind of site, as in a solid solution, would usually lower the conductivity, and greatly if their masses differ widely.", "The conductivity is a mean over directions, for the perfect lattice as it is at 0 K, whether or not that survives to this temperature.", "The force constants were fitted to the forces in 150 randomly displaced supercells, without the long-range forces of Born charges, which need a gap.", "Across weak bonds the value is the least sure: in three layered crystals, other random supercells moved it by 11 to 24%, and the ratio of the best direction to the worst by up to 37%.", "The forces are those of the ferromagnetic state that was calculated, at 0 K. Heat that the spins carry is left out, and so is their scattering of phonons. That scattering would lower the lattice's part, above all where the spins are disordered.", "The strongest bonds set the cubic forces' share, which says little of a loosely held atom.", "The carriers' medians are weighted by the heat that each mode carries, and that of the free path needn't be the product of the other two. These medians follow whichever modes still carry the heat, so more scattering can raise them.", "The carriers' speed along a direction is only its part that way, and the figures that name no direction are of the mean.", "Branches are counted from the lowest at each wavevector.", "The phonons' mesh has 1,089 wavevectors, and a listed mode's share of the heat is that of all its equivalent wavevectors together. The modes nearest Γ also stand for the longer waves that the mesh misses, so their shares, and those of the lowest frequencies, depend on the mesh.", "Tunnelling between branches is in the conductivity, and is left out of the shares of the heat and of the medians.", "An element's sites are numbered in the order in which the structure lists them.", "The heat capacity and the diffusivity too are the vibrations' alone.", "The supercells' electrons are smeared by 0.2 eV, which weakens any anomaly that comes from the Fermi surface.", "Wavevectors q are in the reciprocal axes of the conventional cell."], "caution": "Some of these results are doubtful; see the notes after them.", "values": {"conductivity_W_per_m_K": 1.2, "conductivity_by_axis_W_per_m_K": {"a": 1.6, "b": 1.6, "c": 0.51}, "isotopically_pure_conductivity_W_per_m_K": 1.2, "conductivity_in_100_nm_grains_W_per_m_K": 0.99, "conductivity_by_axis_within_one_100_nm_grain_W_per_m_K": {"a": 1.3, "b": 1.3, "c": 0.4}, "frequency_below_which_heat_is_carried_in_100_nm_grains_cm-1": {"50%": 37, "90%": 66}, "percent_of_heat_by_the_lowest_three_branches_in_100_nm_grains": 93, "lattice_thermal_diffusivity_mm2_per_s": 0.71, "isochoric_heat_capacity_MJ_per_m3_K": 1.75, "heat_carriers": {"median_free_path_nm": 19, "median_speed_km_per_s": 2.3, "median_lifetime_ps": 7.3, "percent_of_heat_capacity_that_carries_half_the_heat": 0.69}, "heat_carriers_along_the_best_direction": {"median_speed_km_per_s": 1.9, "median_lifetime_ps": 7.2, "percent_of_heat_capacity_that_carries_half_the_heat": 0.47}, "heat_carriers_along_the_worst_direction": {"median_speed_km_per_s": 1.6, "median_lifetime_ps": 12, "percent_of_heat_capacity_that_carries_half_the_heat": 0.12}, "frequency_below_which_heat_is_carried_cm-1": {"50%": 34, "90%": 64}, "percent_of_heat_by_frequency_cm-1": {"0 to 20": 16, "20 to 30": 28, "30 to 40": 17, "40 to 50": 15, "50 to 60": 10, "60 to 70": 7, "70 to 80": 2, "80 to 90": 0, "over 90": 5}, "percent_of_heat_by_branch": {"1": 25, "2": 30, "3": 39, "4": 1, "5": 1, "6": 1, "7 to 27": 3}, "modes_that_carry_the_most_heat": [{"branch": 3, "at": "q = (1/11, 0, 0)", "equivalent_wavevectors": 6, "frequency_cm-1": 27, "speed_km_per_s": 4.5, "lifetime_ps": 21, "percent_of_heat": 7.9}, {"branch": 3, "at": "q = (1/11, 0, 1/3)", "equivalent_wavevectors": 6, "frequency_cm-1": 28, "speed_km_per_s": 4.2, "lifetime_ps": 15, "percent_of_heat": 4.4}, {"branch": 3, "at": "q = (0, 1/11, 1/3)", "equivalent_wavevectors": 6, "frequency_cm-1": 29, "speed_km_per_s": 4.3, "lifetime_ps": 12, "percent_of_heat": 3.6}, {"branch": 2, "at": "q = (1/11, 0, 0)", "equivalent_wavevectors": 6, "frequency_cm-1": 14, "speed_km_per_s": 2.4, "lifetime_ps": 31, "percent_of_heat": 3.4}, {"branch": 1, "at": "q = (0, 1/11, 1/3)", "equivalent_wavevectors": 6, "frequency_cm-1": 16, "speed_km_per_s": 2.3, "lifetime_ps": 25, "percent_of_heat": 2.2}, {"branch": 2, "at": "q = (0, 1/11, 1/3)", "equivalent_wavevectors": 6, "frequency_cm-1": 18, "speed_km_per_s": 2.4, "lifetime_ps": 23, "percent_of_heat": 2.2}, {"branch": 3, "at": "q = (0, 0, 1/3)", "equivalent_wavevectors": 2, "frequency_cm-1": 17, "speed_km_per_s": 2.9, "lifetime_ps": 32, "percent_of_heat": 1.9}, {"branch": 3, "at": "q = (1/11, 1/11, 0)", "equivalent_wavevectors": 6, "frequency_cm-1": 45, "speed_km_per_s": 4.0, "lifetime_ps": 7.2, "percent_of_heat": 1.6}], "heat_capacity_weighted_anharmonic_linewidth_percent_of_frequency": 5.6, "cubic_forces_at_classical_thermal_displacements_percent_of_harmonic": 27, "four_phonon_percent_of_heat_carrying_phonons_scattering": 12, "tunnelling_percent_of_conductivity": 12}, "structure": {"cell": {"a": 6.021, "c": 19.499}, "sites": [["In", "3a", 0, 0, 0], ["P", "3a", 0, 0, 0.2743], ["P", "3a", 0, 0, 0.391], ["S", "9b", 0.0094, 0.3453, 0.0851], ["S", "9b", 0.0111, 0.6677, 0.9136]], "relaxed_in": "r²SCAN+rVV10", "starting_structure": "a calculated one from the Alexandria database"}, "ground_state": {"method": "r²SCAN+rVV10", "program": "dft", "energy_above_hull_meV_per_atom": 91, "magnetic_order": "ferromagnetic", "kind_of_order_is_decided_in_this_method": false}, "notes_on_the_results": {"notes": ["Its phonons live so long that scattering by electrons, which is left out, may well dominate. So the conductivity may be several times too high, and fall too fast with temperature.", "In r²SCAN+rVV10 the crystal has no gap, or one of under 0.1 eV. Heat that electrons carry, which is most of a good metal's, is left out, and so is their scattering of phonons. In our test, InAs, InSb and black phosphorus, whose calculated gaps are under 0.1 eV, came within 13% of their measured conductivities. Cu, TiC and θ-TaN came within 15% of the lattice's part in published calculations that have that scattering, but W was 4 times as high. Al was about 2 to 3.5 times as high as published even without it. TiN, HfN, TaC and NbC, which were checked for their high values, were 4 to 9 times as high as published lattice parts.", "The conductivity would be 13% higher without four-phonon scattering, and 2% lower in the relaxation-time approximation.", "Our own correction for the longest sound waves, which phono3py's mesh samples poorly, gives 11% of the conductivity.", "The grains' walls are taken to scatter every phonon. The conductivity in grains includes 0.14 W/(m K) of tunnelling, which was calculated again with the walls' scattering added to the modes' widths. The values by axis within one grain include tunnelling.", "Tunnelling isn't calculated again for the mean values without four-phonon scattering and with one isotope of each element, but is held at 0.14 W/(m K).", "By the fitted force constants, the lowest optical mode at Γ is 82 cm⁻¹, with 52% of its kinetic energy on S (28% on S2 and 24% on S1) and 41% on In; and the lowest mode of the waves that double the cell, at q = (0, 0, 3/2), is 24 cm⁻¹, moving the atoms mostly perpendicular to c, with 50% of its kinetic energy on S (26% on S2 and 24% on S1), 34% on In and 16% on P. Under 40 cm⁻¹ the fit can be off by tens of cm⁻¹, and can hide a weak instability. A mode can be low because its atoms are heavy, so these shares needn't show which atom is held most loosely.", "At 600 K its phonons are strongly damped. Heat then also shifts their frequencies, which is left out, and can change the value by a third or more.", "A separate calculation of its harmonic spectrum, by frozen waves, found no imaginary mode at its own wavevectors.", "The remaining notes are on the crystal's structure and ground state.", "The magnetic order is undecided, since the lowest states are too close to rank with confidence. DFT often gives a metal weak moments that the real one lacks, so this one's may not be real."]}, "run_times": {"this_property": ["Drawing of randomly displaced supercells: 1 s on 4 vCPUs (AMD EPYC).", "r²SCAN+rVV10 single point, 162 runs (spin-polarised): from 18 s (27 atoms, 36 k-points) to 2.7 min (27 atoms, 80 k-points) on 16 vCPUs, summing to 2.6 h.", "phono3py and FourPhonon, phonon Boltzmann transport with three-phonon scattering and randomly sampled four-phonon processes, after a fit of force constants to given forces (9 atoms, 1,089 three-phonon q-points): 3.5 min on 16 vCPUs (AMD EPYC).", "Together these used 42 vCPU-hours."]}}